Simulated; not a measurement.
{"material": "GaN with Ca on 8.33% of the cation sites and Sn on 8.33% of the cation sites, stress-free", "wanted": "its permittivity, stiffness and piezoelectric constants", "series": ["GaN with 4 Ca on cation sites and 4 X on cation sites, in a cell of 48 formula units, stress-free: the element X changes", "GaN with 4 X on cation sites and 4 Sn on cation sites, in a cell of 48 formula units, stress-free: the element X changes", "GaN with n Ca on cation sites and n Sn on cation sites, in a cell of 48 formula units, stress-free: the number n changes"], "method": "Plane-wave PAW DFT in our DFT code, at 0 K, in a neutral periodic cell of 48 formula units, Ga40Ca4Sn4N48, with a smooth cutoff centred at 570 eV (510 in HSE06). Structures were searched with the learned potential PET-MAD, and relaxed on the forces of r²SCAN+rVV10. The cations are in one fixed quasi-random arrangement. The cell's a and c are relaxed, and it keeps its hexagonal shape. Values in r²SCAN, PBEsol, LDA and HSE06 are each relaxed again in that functional, on its own lattice. Gaps are between the last filled and the first empty level on four k-points that include Γ, after a search for lower electronic states. Optical permittivities and Born charges are by perturbation theory, on k-points that our DFT code refines. The ions' harmonic response, the stiffness and the Berry phases are by finite differences on a shifted 2×2×2 k-mesh, and in HSE06 on those four points.", "definitions": "Permittivities are relative and at fixed strain, stiffnesses are at fixed field, and piezoelectric constants are the proper ones. All are those of one domain, with no part from moving walls, hopping defects or a change of phase. Axis 3 is c, from a cation to the anion that it bonds along c, and the tensors are averaged about it. d33f = e33/C33 and e31f = e31 − e33·C13/C33 are a clamped film's, kt² = e33²/(e33² + ε₀·ε33·C33), and the sound speed is the longitudinal one at open circuit. The effective polar frequency is that at which one vibration with all the Born charges' strength would give the ions' part of the permittivity. The shifts are means along axis 3, for a field or a strain along it, and linearity is tested only there. Coordinations are Hoppe's effective ones.", "known_errors": ["Mean errors of r²SCAN+rVV10 against measurements at room temperature, with marks that were set beforehand: undoped wurtzites' stiffness, 5% on 15 values (mark 10%); undoped wurtzites' piezoelectric constants, 17% on 6 values (mark 20%); undoped wurtzites' static permittivity, 8% on 5 values (mark 15%); d33 in wurtzite alloys other than AlScN, 57% on 4 values (mark 30%), which misses; their gain in d33, 37% on 6 changes with doping (mark 50%); wurtzites' optical permittivity, 12% on 11 values (mark 10%) and 37% on 5 changes with doping (mark 50%), which misses.", "For GaN alone, the sizes were off by these amounts: static permittivity +0 to +1% (2 values); stiffness −2 to +5% (5 values); optical permittivity +1% (1 value).", "Most alloys' measured values are films' or resonators', and laboratories differ by up to about half, so that error may not all be the method's. Strained films, GaN's piezoelectric constants and hosts other than AlN, GaN and ZnO weren't checked against measurements.", "Against denser k-meshes, in three alloys, the semilocal permittivities, stiffnesses and e33 moved by 0.2% at most, and the shears' e by under 2%.", "In 8 polar cells VASP, along our DFT code's patterns of shifts, differed on average by 12.6% in the ions' part of ε33, 1.2% in e33 and 0.3% in C33.", "In 12 nitride alloys, the standard deviation between two or three quasi-random arrangements was 0 to 8% in e33, 1 to 12% in d33f and 0 to 5% in ε33."], "phases": {"wurtzite": {"static_permittivity_33": {"r²SCAN+rVV10": 11.8, "r²SCAN": 11.94, "PBEsol": 12.65, "LDA": 12.09, "HSE06": 11.5}, "static_permittivity_11": {"r²SCAN+rVV10": 10.3, "r²SCAN": 10.37, "PBEsol": 11.0, "LDA": 10.57, "HSE06": 9.89}, "optical_permittivity_33": {"r²SCAN+rVV10": 5.87, "r²SCAN": 5.86, "PBEsol": 6.48, "LDA": 6.25, "HSE06": 5.42}, "optical_permittivity_11": {"r²SCAN+rVV10": 5.71, "r²SCAN": 5.7, "PBEsol": 6.28, "LDA": 6.07, "HSE06": 5.29}, "e33_C_per_m2": {"r²SCAN+rVV10": 1.01, "r²SCAN": 0.96, "PBEsol": 0.99, "LDA": 1.05, "HSE06": 1.01}, "e31_C_per_m2": {"r²SCAN+rVV10": -0.47, "r²SCAN": -0.44, "PBEsol": -0.46, "LDA": -0.5, "HSE06": -0.44}, "e15_C_per_m2": {"r²SCAN+rVV10": -0.36, "r²SCAN": -0.33, "PBEsol": -0.34, "LDA": -0.37, "HSE06": -0.33}, "d33_pm_per_V": {"r²SCAN+rVV10": 4.6, "r²SCAN": 4.4, "PBEsol": 4.7, "LDA": 4.8, "HSE06": 4.5}, "d31_pm_per_V": {"r²SCAN+rVV10": -2.2, "r²SCAN": -2.0, "PBEsol": -2.3, "LDA": -2.3, "HSE06": -2.1}, "d15_pm_per_V": {"r²SCAN+rVV10": -4.5, "r²SCAN": -4.1, "PBEsol": -4.5, "LDA": -4.7, "HSE06": -3.9}, "d33f_pm_per_V": {"r²SCAN+rVV10": 3.18, "r²SCAN": 3.06, "PBEsol": 3.29, "LDA": 3.26, "HSE06": 3.2}, "e31f_C_per_m2": {"r²SCAN+rVV10": -0.8, "r²SCAN": -0.74, "PBEsol": -0.78, "LDA": -0.84, "HSE06": -0.76}, "thickness_coupling_kt2_percent": {"r²SCAN+rVV10": 3.0, "r²SCAN": 2.7, "PBEsol": 2.8, "LDA": 3.1, "HSE06": 3.1}, "C33_GPa": {"r²SCAN+rVV10": 318, "r²SCAN": 314, "PBEsol": 300, "LDA": 321, "HSE06": 317}, "C11_GPa": {"r²SCAN+rVV10": 307, "r²SCAN": 304, "PBEsol": 290, "LDA": 308, "HSE06": 311}, "C12_GPa": {"r²SCAN+rVV10": 127, "r²SCAN": 122, "PBEsol": 119, "LDA": 129, "HSE06": 123}, "C13_GPa": {"r²SCAN+rVV10": 103, "r²SCAN": 99, "PBEsol": 97, "LDA": 106, "HSE06": 101}, "C44_GPa": {"r²SCAN+rVV10": 80, "r²SCAN": 81, "PBEsol": 76, "LDA": 79, "HSE06": 84}, "sound_speed_along_c_km_per_s": {"r²SCAN+rVV10": 7.46, "r²SCAN": 7.43, "PBEsol": 7.26, "LDA": 7.42, "HSE06": 7.47}, "gap_eV": {"r²SCAN+rVV10": 1.54, "r²SCAN": 1.53, "PBEsol": 1.11, "LDA": 1.28, "HSE06": 2.41}, "lattice_constants_A": {"r²SCAN+rVV10": [3.252, 5.258], "r²SCAN": [3.26, 5.27], "PBEsol": [3.257, 5.267], "LDA": [3.226, 5.22], "HSE06": [3.259, 5.262]}, "what_explains_them_in_r²SCAN+rVV10": {"c_over_a": 1.617, "mean_u": 0.3793, "least_and_most_buckling_of_a_column_A": [0.37, 0.72], "volume_per_cation_site_A3": 24.08, "density_g_per_cm3": 5.885, "by_element": {"Ga": {"coordination": 3.9, "bond_A": 1.952, "bader_charge_e": 1.65, "born_charge_11_33_e": [2.66, 2.77], "shift_against_N_pm_per_MV_per_cm": 0.26, "shift_against_N_pm_per_percent_of_strain": 0.75}, "Ca": {"coordination": 4.0, "bond_A": 2.257, "bader_charge_e": 1.45, "born_charge_11_33_e": [2.17, 2.32], "shift_against_N_pm_per_MV_per_cm": 0.28, "shift_against_N_pm_per_percent_of_strain": 2.4}, "Sn": {"coordination": 4.0, "bond_A": 2.066, "bader_charge_e": 2.04, "born_charge_11_33_e": [3.27, 3.55], "shift_against_N_pm_per_MV_per_cm": 0.43, "shift_against_N_pm_per_percent_of_strain": 1.6}, "N": {"coordination": 3.8, "bond_A": 1.968, "bader_charge_e": -1.67, "born_charge_11_33_e": [-2.67, -2.8]}}, "largest_shear_stress_that_the_held_shape_leaves_GPa": 0.4, "effective_polar_frequency_11_33_per_cm": [523, 482], "ions'_part_of_the_permittivity_33": {"linear": 5.93, "between fields of ±1 MV/cm": 5.93}, "with_the_ions_clamped": {"e33_C_per_m2": -0.78, "C33_GPa": 407}, "ions'_part_of_e33_C_per_m2": {"linear": 1.79, "between strains of ±0.5%": 1.79}}}}, "changes": {"from": "GaN, stress-free", "the wurtzite phase's static permittivity along c": {"r²SCAN+rVV10": 1.26, "r²SCAN": 1.31, "PBEsol": 1.46, "LDA": 1.39, "HSE06": 1.22, "methods_agree_on_the_sign": "yes"}, "the wurtzite phase's e33, in C/m²": {"r²SCAN+rVV10": 0.22, "r²SCAN": 0.23, "PBEsol": 0.24, "LDA": 0.24, "HSE06": 0.24, "methods_agree_on_the_sign": "yes"}, "the wurtzite phase's d33 with its plane clamped, in pm/V": {"r²SCAN+rVV10": 1.22, "r²SCAN": 1.24, "PBEsol": 1.33, "LDA": 1.28, "HSE06": 1.28, "methods_agree_on_the_sign": "yes"}, "the wurtzite phase's thickness coupling kt², in %": {"r²SCAN+rVV10": 1.4, "r²SCAN": 1.3, "PBEsol": 1.3, "LDA": 1.4, "HSE06": 1.5, "methods_agree_on_the_sign": "yes"}, "the wurtzite phase's C33, in GPa": {"r²SCAN+rVV10": -86, "r²SCAN": -85, "PBEsol": -82, "LDA": -88, "HSE06": -84, "methods_agree_on_the_sign": "yes"}}, "r²SCAN+rVV10_structure_of_the_wurtzite_phase": {"cell_A": [[9.757, 0.0, 0.0], [0.0, 11.266, 0.0], [0.0, 0.0, 10.516]], "fractional_positions": {"Ga": "0.9994 0.9992 0.9980; 0.1642 0.2466 0.9964; 0.0012 0.1630 0.2488; 0.1626 0.4080 0.2511; 0.9983 0.9993 0.5007; 0.1630 0.2499 0.5006; 0.9975 0.1662 0.7482; 0.1633 0.4106 0.7496; 0.0044 0.5009 0.9942; 0.1580 0.7547 0.0025; 0.9996 0.6698 0.2554; 0.1604 0.9231 0.2508; 0.9965 0.5017 0.5077; 0.1561 0.7563 0.5018; 0.9996 0.6674 0.7478; 0.1596 0.9185 0.7525; 0.3301 0.9967 0.9969; 0.4997 0.2534 0.0024; 0.3309 0.1703 0.2451; 0.5008 0.4067 0.2502; 0.5004 0.2450 0.4958; 0.3314 0.1582 0.7516; 0.3287 0.4926 0.0089; 0.5011 0.7499 0.9985; 0.5050 0.9267 0.2546; 0.5078 0.7552 0.5048; 0.4979 0.9160 0.7491; 0.8320 0.2529 0.9903; 0.6671 0.1611 0.2536; 0.6712 0.9974 0.5038; 0.8343 0.2455 0.5035; 0.6658 0.1654 0.7430; 0.8374 0.4185 0.7508; 0.6652 0.5008 0.9948; 0.8401 0.7495 0.9928; 0.8354 0.9229 0.2549; 0.6742 0.5009 0.5085; 0.8380 0.7532 0.5064; 0.6740 0.6712 0.7478; 0.8402 0.9150 0.7483", "Ca": "0.3337 0.0073 0.4969; 0.5071 0.4020 0.7533; 0.3310 0.6744 0.7686; 0.6659 0.0040 0.9861", "Sn": "0.3282 0.6692 0.2321; 0.3302 0.4978 0.4980; 0.8383 0.4124 0.2490; 0.6725 0.6725 0.2532", "N": "0.9974 0.0026 0.1858; 0.1612 0.2486 0.1834; 0.9987 0.1664 0.4363; 0.1508 0.4155 0.4355; 0.9984 0.0048 0.6864; 0.1640 0.2455 0.6885; 0.9971 0.1662 0.9362; 0.1661 0.4131 0.9393; 0.0081 0.5052 0.1851; 0.1515 0.7584 0.1896; 0.9957 0.6624 0.4394; 0.1453 0.9099 0.4295; 0.0016 0.4990 0.6920; 0.1458 0.7609 0.6822; 0.0037 0.6631 0.9368; 0.1631 0.9168 0.9428; 0.3325 0.0009 0.1915; 0.5043 0.2452 0.1898; 0.3293 0.1978 0.4232; 0.5138 0.4170 0.4387; 0.3269 0.9940 0.7094; 0.4953 0.2180 0.6728; 0.3336 0.1673 0.9423; 0.4961 0.4213 0.9670; 0.3308 0.4866 0.2020; 0.5055 0.7610 0.1871; 0.3332 0.6758 0.4368; 0.5218 0.9082 0.4340; 0.3169 0.4920 0.6862; 0.5202 0.7567 0.6833; 0.3278 0.6626 0.9940; 0.4773 0.9018 0.9320; 0.6712 0.0005 0.2014; 0.8334 0.2422 0.1826; 0.6705 0.1658 0.4395; 0.8352 0.4139 0.4448; 0.6721 0.9977 0.6945; 0.8338 0.2527 0.6879; 0.6635 0.1967 0.9235; 0.8364 0.4215 0.9418; 0.6631 0.4988 0.1874; 0.8430 0.7555 0.1849; 0.6728 0.6645 0.4463; 0.8354 0.9155 0.4418; 0.6884 0.5107 0.6871; 0.8378 0.7511 0.6894; 0.6685 0.6672 0.9411; 0.8555 0.9051 0.9298"}}, "run_times": ["one phase's search with PET-MAD, and its r²SCAN+rVV10 relaxations in our DFT code, 2 runs (96 atoms): 123 to 209 s each on 8 vCPUs (AMD EPYC, Intel Xeon).", "r²SCAN+rVV10 relaxations and responses to fields and strains, for 1 phase, in our DFT code (96 atoms): 11,522 s on 16 vCPUs (Intel Xeon).", "the phases relaxed again in r²SCAN, in our DFT code, with steps from PET-MAD (96 atoms): 59 s on 8 vCPUs (AMD EPYC).", "r²SCAN relaxations and responses to fields and strains, for 1 phase, in our DFT code (96 atoms): 4,266 s on 16 vCPUs (Intel Xeon).", "the phases relaxed again in PBEsol, in our DFT code, with steps from PET-MAD (96 atoms): 52 s on 8 vCPUs (AMD EPYC).", "PBEsol relaxations and responses to fields and strains, for 1 phase, in our DFT code (96 atoms): 2,981 s on 16 vCPUs (AMD EPYC).", "the phases relaxed again in LDA, in our DFT code, with steps from PET-MAD (96 atoms): 122 s on 8 vCPUs (Intel Xeon).", "LDA relaxations and responses to fields and strains, for 1 phase, in our DFT code (96 atoms): 2,881 s on 16 vCPUs (AMD EPYC).", "HSE06 relaxations and responses to fields and strains, for 1 phase, in our DFT code (96 atoms): 9,654 s on 16 vCPUs (AMD EPYC)."]}